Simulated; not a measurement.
{"formula": "Tm(HCO2)3", "space_group": "R3m", "property": "relaxed structure and formation energy", "method": {"name": "r²SCAN", "program": "our DFT code", "known_error": "On compounds of trivalent lanthanides with 4f in the core in our tests, it missed measured volumes by 1.5% and five formation enthalpies by 0.1 eV per atom on average. Its competing phases and elements may have used any of our builds. Put on one zero, their energies agreed within 0.13 meV per atom in nine of ten, but about one magnetic run in fifty ended in another state."}, "notes": ["A learned potential took the relaxation's first steps, and DFT finished it. No distortion of lower symmetry was looked for, except any that an order of spins or orbitals brings, so the crystal may be unstable against one.", "The hull is built from a list of measured and predicted phases of these elements, in the same method. Most of those were relaxed by a learned potential and then loosely by DFT, which in a few left the potential's cell as it was.", "The formation energy leaves out zero-point energy, which matters with so much hydrogen.", "An organic compound can lie far above the hull and still keep, since its bonds change only over high barriers.", "A label such as O1 counts that element's sites, in the structure's order.", "Our list of phases has no other structure of this formula, so none was compared.", "Tm is calculated as trivalent, with its 4f electrons held in the core, so their moment and levels are left out. Its PAW file is pslibrary's, regenerated with an added f projector that was set by agreement with VASP.", "Holding 4f in the core leaves false steps in formation energy from one lanthanide to the next. In our tests against measurement, and relative to La₂O₃, the sesquioxides in plain r²SCAN are bound too weakly by 0.4 eV for each Pr, 0.25 for Nd and 0.1 for Sm, and too strongly by up to 0.1 for Tb to Er and 0.2 for Tm. Gd's and Lu's, with 4f in the valence, are 0.15 and 0.2 too weak on that scale. The steps are smaller in alloys. The energy above the hull mostly cancels these steps. A frozen 4f shell overstates the lanthanides' contraction. In our r²SCAN tests against measured cells, insulators' volumes were typically 2% too large with Pr or Nd and 1 to 2% too small with Dy to Tm, against 0.5% too large with Y, La or Lu. Tm's empty 4f level may really lie below the conduction band, and narrow the gap.", "The gap in r²SCAN is usually too narrow, unless a real 4f level lies inside it."], "structure": {"cell": {"a": 10.248, "c": 3.908}, "sites": [["Tm", "3a", 0, 0, 0], ["H", "9b", 0.1613, 0.8387, 0.4809], ["C", "9b", 0.1794, 0.8206, 0.2134], ["O", "9b", 0.1302, 0.8698, 0.9833], ["O", "9b", 0.2497, 0.7503, 0.159]], "relaxed_in": "r²SCAN", "before_relaxation": {"source": "a calculated one from the Materials Project", "space_group": "R3m", "cell": {"a": 10.369, "c": 3.939}, "sites": [["Tm", "3a", 0, 0, 0], ["H", "9b", 0.1612, 0.8388, 0.4802], ["C", "9b", 0.1796, 0.8204, 0.2131], ["O", "9b", 0.1309, 0.8691, 0.9803], ["O", "9b", 0.25, 0.75, 0.1611]]}}, "values": {"formation_energy_eV_per_atom": -1.548, "energy_above_hull_meV_per_atom": 132, "band_gap_eV": 4.49, "gap_is_direct": true, "least_direct_gap_eV": 4.49, "density_g_per_cm3": 4.26, "volume_Å3_per_atom": 9.11, "magnetic_order_without_4f_moments": "none", "dimensions_of_bonding": 3, "is_polar": true, "nearest_neighbours_Å": {"H–C": 1.09, "C–O": 1.25, "Tm–O": 2.31}, "neighbours": {"Tm": "9 O (3 at 2.31, 3 at 2.43 and 3 at 2.48 Å)", "H": "1 C at 1.09 Å", "C": "1 H at 1.09 Å and 2 O at 1.25 and 1.27 Å (O–C–O 124°)", "O1": "1 C at 1.25 Å and 1 Tm at 2.31 Å", "O2": "1 C at 1.27 Å and 2 Tm at 2.43 and 2.48 Å"}, "shortest_distances_of_other_pairs_Å": {"Tm–Tm": 3.91}, "lowest_mixture_of_other_formulas": [{"formula": "Tm2(CO3)3", "space_group": "I2_13", "share_of_atoms": 0.538, "formation_energy_eV_per_atom": -2.45, "structure_is_by_analogy": true}, {"formula": "H2O", "space_group": "Cmc2_1", "share_of_atoms": 0.346, "formation_energy_eV_per_atom": -1.045, "structure_is_from": "the Materials Project"}, {"formula": "C", "share_of_atoms": 0.115}], "energy_above_that_mixture_meV_per_atom": 132}, "notes_on_the_results": {"notes": ["Through its 9 O, Tm shares faces with 2 Tm. That count leaves out C.", "The formation energy is relative to hcp Tm (taken without spin, though weak 5d moments would lower that metal by about 25 meV per atom in r²SCAN with 4f frozen), H₂ molecules, graphite and O₂ molecules.", "The relaxed crystal is itself among the listed phases, one from the Materials Project, and the Materials Project or the COD lists a sample in its space group.", "No moments survive from a start with parallel spins.", "The band gap is direct, at the zone-boundary point k = (0, 1, 0.5). Here k is in the reciprocal axes of the conventional cell."]}, "run_times": {"relaxation_and_ground_state": ["Our DFT code, r²SCAN single point, 2 runs (13 atoms): 14 s (112 k-points, spin-polarised) and 15 s (432 k-points) on 4 vCPUs (AMD EPYC).", "Our DFT code, r²SCAN relaxation (13 atoms, 112 k-points, 6 steps): 12 s on 4 vCPUs (AMD EPYC).", "Our DFT code, r²SCAN single point with band energies, 3 runs (13 atoms, 112 k-points): from 11 s (bands at 17 k-points) to 13 s (bands at 38 k-points) on 4 vCPUs (AMD EPYC), summing to 37 s.", "Together these used 5.2 vCPU-minutes."]}}